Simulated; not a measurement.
{"material": "amorphous Zr₆₁Ta₃₉ oxide", "family": "amorphous high-κ oxides", "design": {"base": "Zr", "second": "Ta", "second_percent": 39, "third": null, "third_percent": 0, "fourth": null, "fourth_percent": 0, "nitrogen": 0}, "nominal_atomic_percent": {"O": 68.7, "Ta": 12.21, "Zr": 19.09}, "method": "One cell of this glass, which learned potentials quenched from the melt and DFT then relaxed. One cell's values scatter about the glass's. Springs kept the hot anions from pairing. So fast a quench leaves more disorder than a real glass has, and the composition may really crystallise or unmix. VASP then calculated the cells in r²SCAN+rVV10 at one k-point, without spin. A cell counts as relaxed if no force is over 0.15 eV/Å. A learned potential proposes how the ions follow a strain or a field, and directions in which it slides are pinned. That can leave one cell's modulus a fifth too high. The moduli are Voigt's averages, an upper bound. Neighbours are counted within 1.32 times the cation's usual distance to its three nearest anions, and their means are over the cations. The mean bond length averages each kind of bond's median. The formation energy is from the elements' crystals and molecules, whose runs had their own cutoff and k-meshes, with no correction. The electrons' responses are plain r²SCAN's. The spectrum is of independent electrons on a finer mesh, with the empty bands raised by HSE06's shift. Tauc's line is fitted where α is 30,000 to 200,000 per cm, and no gap is given where it ends well below the cells' lowest transitions. The index is at 633 nm, from ε∞ in a finite field, with that spectrum's dispersion.", "check_against_measurements": {"summary": "Against measurements on dense films and bulk glasses of oxides and oxynitrides, this method's mean error, and its root-mean-square error in a change, were: density 1% low and 5% (45 cases); Young's modulus 18% low and 21% (29 cases); index 1% high and 3% (34 cases); dielectric constant κ 3% low and 37% (76 cases); Tauc gap 13% low and 23% (31 cases, and 1 with no value). Over amorphous materials of all sorts, they were 1% high and 2% for 50 bond lengths, and 1% high and 13% for 53 coordination numbers. No formation energy or thermal conductivity was compared.", "properties": {"density": {"bar": "met", "least_change_taken_as_resolved": "12%"}, "Young's modulus": {"bar": "missed, with an error in a change of 21% (23% among films), against a bar of 11% and 64% for predicting no change", "least_change_taken_as_resolved": "26%"}, "refractive index": {"bar": "missed, with an error in a change of 4.1% among films, against a bar of 3.5% and 19% for predicting no change", "least_change_taken_as_resolved": "7%"}, "dielectric constant κ": {"bar": "missed, with an error in a change of 37% (45% among films), against a bar of 15% and 90% for predicting no change", "least_change_taken_as_resolved": "57%"}, "Tauc gap": {"bar": "missed, with an error in a change of 23%, against a bar of 9% and 39% for predicting no change", "least_change_taken_as_resolved": "26%"}, "mean bond length": {"bar": "missed, with an error in a change of 2.7% among films, against a bar of 2% and 22% for predicting no change", "least_change_taken_as_resolved": "4%"}, "mean coordination number": {"bar": "missed, with an error in a change of 13% (15% among films), against a bar of 10% and 69% for predicting no change", "least_change_taken_as_resolved": "17%"}}}, "known_limit": "In the comparison with measurements, five of nine films with much La or Zr had a calculated κ of 1.6 to 1.8 times the measured one, though two of LaLuO₃ had a third too little. So a rise in κ that comes from adding either may not be real.", "atoms_in_the_cell": {"O": 68, "Ta": 12, "Zr": 19}, "density_g_per_cm3": 6.825, "youngs_modulus_gpa": 136.782, "mean_coordination": 6.452, "mean_bond_length_angstrom": 2.086, "formation_energy_ev_per_atom": -3.393, "static_dielectric_constant": 22.856, "refractive_index": 2.217, "tauc_gap_ev": 4.737, "bulk_modulus_gpa": 114.464, "shear_modulus_gpa": 52.575, "electronic_dielectric_constant": 4.726, "hse06_gap_between_levels_at_gamma_ev": 4.629, "failures": [], "structure_from_the_learned_potential": {"cubic_cell_side_angstrom": 10.778, "positions_angstrom": {"O": [[10.201, 5.737, 3.171], [0.597, 3.978, 1.644], [2.046, 10.226, 3.782], [2.448, 8.67, 6.225], [5.065, 8.919, 1.452], [8.615, 6.878, 5.349], [6.189, 6.643, 9.911], [7.474, 1.371, 5.748], [7.637, 8.819, 7.729], [3.439, 7.791, 3.967], [7.88, 9.78, 5.378], [0.559, 7.898, 4.011], [0.986, 8.892, 8.883], [10.403, 8.683, 6.462], [0.959, 0.719, 8.864], [8.67, 4.733, 7.716], [1.311, 0.84, 0.565], [10.303, 6.387, 0.6], [7.087, 6.144, 2.996], [9.491, 1.924, 4.463], [9.157, 7.158, 8.962], [6.106, 1.027, 8.569], [9.946, 2.564, 7.396], [2.128, 6.774, 1.816], [7.822, 4.86, 10.384], [5.834, 8.164, 4.291], [7.103, 0.008, 0.699], [1.208, 1.954, 3.129], [3.992, 0.186, 10.729], [5.384, 9.315, 6.445], [7.723, 7.955, 0.948], [9.54, 10.034, 10.195], [6.438, 3.882, 6.002], [10.38, 8.892, 1.77], [10.517, 3.623, 9.69], [5.155, 3.84, 9.625], [3.691, 5.441, 7.421], [2.659, 2.804, 5.589], [6.53, 3.729, 1.782], [3.61, 1.495, 2.137], [4.101, 2.737, 7.806], [1.644, 5.701, 9.112], [4.924, 6.52, 1.806], [3.522, 0.322, 5.831], [8.286, 4.064, 4.227], [2.96, 2.86, 10.244], [3.354, 4.311, 2.259], [4.694, 10.532, 3.692], [5.725, 1.9, 0.433], [1.739, 3.423, 7.962], [8.886, 0.207, 7.918], [9.026, 3.209, 1.947], [3.748, 5.758, 10.442], [4.731, 5.389, 4.553], [7.692, 9.439, 2.901], [6.969, 1.247, 2.98], [6.572, 6.382, 7.255], [1.813, 5.449, 4.372], [4.87, 2.791, 4.305], [0.88, 0.442, 6.182], [9.293, 0.543, 2.0], [10.398, 4.334, 5.585], [8.486, 2.09, 10.41], [3.319, 8.438, 9.465], [0.652, 6.363, 6.991], [10.217, 10.29, 4.073], [2.127, 9.268, 0.864], [3.354, 0.442, 8.579]], "Ta": [[3.258, 5.919, 3.409], [0.28, 7.104, 2.146], [6.468, 7.799, 2.491], [7.582, 2.026, 1.27], [8.585, 9.631, 1.035], [7.649, 6.083, 8.774], [4.106, 9.286, 5.022], [4.704, 1.747, 9.544], [3.198, 4.492, 9.012], [2.176, 10.321, 9.965], [8.372, 0.323, 4.101], [0.791, 9.614, 5.296]], "Zr": [[6.39, 4.268, 3.753], [7.035, 7.83, 5.974], [9.907, 1.544, 9.08], [10.494, 6.449, 5.187], [10.398, 3.501, 3.54], [5.731, 5.111, 0.311], [8.419, 3.253, 6.067], [9.621, 9.049, 8.359], [4.418, 3.895, 6.082], [9.686, 4.476, 0.45], [3.282, 1.489, 4.161], [5.142, 0.192, 1.689], [0.073, 4.525, 7.82], [2.125, 7.465, 7.986], [2.257, 1.515, 7.223], [6.999, 10.707, 7.118], [0.731, 10.698, 2.284], [3.587, 7.714, 0.56], [2.25, 2.866, 1.379]]}}, "structure_relaxed_by_dft": {"cubic_cell_side_angstrom": 10.67, "positions_angstrom": {"O": [[9.937, 5.785, 3.129], [0.618, 4.123, 1.681], [2.05, 10.153, 3.758], [2.443, 8.617, 6.18], [5.024, 8.849, 1.494], [8.628, 6.652, 5.675], [6.108, 6.693, 9.656], [7.374, 1.198, 5.768], [7.62, 8.262, 7.778], [3.36, 7.712, 3.938], [7.813, 9.503, 5.398], [0.611, 7.862, 3.961], [1.072, 8.774, 8.798], [10.365, 8.51, 6.385], [0.933, 0.703, 8.747], [8.378, 4.603, 7.618], [1.257, 0.873, 0.518], [10.239, 6.45, 0.529], [6.982, 6.32, 3.596], [9.359, 1.892, 4.442], [9.443, 6.688, 8.648], [6.071, 0.98, 8.444], [9.769, 2.512, 7.358], [2.172, 6.726, 1.751], [7.772, 4.998, 10.183], [5.662, 8.325, 4.173], [7.018, 10.642, 0.688], [1.148, 1.974, 3.082], [3.995, 0.188, 10.601], [5.319, 9.093, 6.451], [7.686, 7.779, 0.996], [9.482, 9.799, 10.087], [6.327, 3.763, 5.896], [10.291, 8.818, 1.788], [10.373, 3.588, 9.65], [5.129, 3.786, 9.471], [3.603, 5.496, 7.39], [2.581, 2.874, 5.522], [6.591, 3.836, 1.732], [3.5, 1.494, 2.086], [3.988, 2.754, 7.731], [1.602, 5.701, 9.118], [5.051, 6.398, 1.795], [3.474, 0.383, 5.814], [8.164, 3.982, 4.142], [2.915, 2.833, 10.136], [3.382, 4.279, 2.216], [4.636, 10.552, 3.686], [5.674, 1.94, 0.476], [1.618, 3.498, 7.882], [8.827, 10.622, 7.846], [9.018, 3.172, 1.878], [3.756, 5.724, 10.331], [4.608, 5.393, 4.564], [7.636, 9.341, 2.908], [6.916, 1.247, 2.974], [6.277, 6.199, 6.989], [1.645, 5.332, 4.167], [4.78, 2.816, 4.218], [0.817, 0.506, 6.099], [9.206, 0.538, 1.929], [10.238, 4.305, 5.572], [8.306, 2.039, 10.239], [3.391, 8.408, 9.357], [0.88, 6.237, 6.847], [10.083, 10.17, 4.045], [2.137, 9.205, 0.865], [3.319, 0.48, 8.468]], "Ta": [[3.18, 5.861, 3.346], [0.309, 7.039, 2.127], [6.42, 7.743, 2.491], [7.545, 2.021, 1.265], [8.514, 9.519, 1.022], [7.515, 6.225, 8.439], [4.048, 9.245, 4.992], [4.691, 1.729, 9.419], [3.088, 4.442, 8.954], [2.169, 10.21, 9.82], [8.26, 0.286, 4.147], [0.801, 9.546, 5.247]], "Zr": [[6.278, 4.259, 3.716], [6.9, 7.533, 5.657], [9.749, 1.444, 8.972], [10.464, 6.418, 5.16], [10.285, 3.537, 3.544], [5.767, 5.083, 0.178], [8.283, 3.172, 6.011], [9.678, 8.693, 8.307], [4.335, 3.913, 6.032], [9.557, 4.565, 0.44], [3.203, 1.522, 4.117], [5.08, 0.243, 1.702], [10.565, 4.622, 7.825], [2.32, 7.292, 7.862], [2.161, 1.589, 7.161], [6.955, 10.352, 7.122], [0.736, 10.613, 2.231], [3.619, 7.666, 0.53], [2.166, 2.893, 1.348]]}}, "run_times": ["melt and quench on the learned potential PET-MAD-S 1.6 (with VASP's single points, to correct its pressure), 6 runs (99 atoms): 3,166 to 7,457 s each on 4 vCPUs (AMD EPYC, Intel Xeon).", "r²SCAN+rVV10 relaxation in VASP, 6 runs (99 atoms): 291 to 1,037 s each on 16 vCPUs (AMD EPYC, Intel Xeon).", "r²SCAN response to a field in VASP, 4 runs (99 atoms): 1,394 to 2,929 s each on 16 vCPUs (AMD EPYC, Intel Xeon).", "r²SCAN+rVV10 force constants in VASP, 4 runs (99 atoms): 542 to 751 s each on 16 vCPUs (AMD EPYC, Intel Xeon).", "r²SCAN+rVV10 elastic constants in VASP, 6 runs (99 atoms): 784 to 1,230 s each on 16 vCPUs (AMD EPYC, Intel Xeon).", "HSE06 levels in VASP, 4 runs (99 atoms): 183 to 416 s each on 16 vCPUs (AMD EPYC, Intel Xeon).", "r²SCAN optical spectrum in VASP, 4 runs (99 atoms): 504 to 885 s each on 16 vCPUs (AMD EPYC, Intel Xeon)."]}